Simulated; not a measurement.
{"formula": "C9H7Cl2NO", "space_group": "P-1", "property": "spin–orbit splittings at the band edges", "method": {"name": "r²SCAN with spin–orbit coupling", "program": "dft", "known_error": "In our tests on 11 semiconductors with no atom heavier than tellurium, r²SCAN's split-off energies were typically 5% under the measured ones (in Carrier and Wei, arXiv:cond-mat/0403409), while its gaps are usually too narrow, and its spin splittings have had only one test against measurement (Sakano et al., arXiv:1205.3005)."}, "notes": ["The bands, and so the gap, were made self-consistent with spin–orbit coupling, with no atom moved.", "The crystal has an inversion, which with time reversal keeps every level twofold, so no band's spins are split.", "Coordinates of k are in the reciprocal axes of the conventional cell."], "caution": "The crystal's structure or ground state is in some doubt; see the notes after the results.", "structure": {"cell": {"a": 7.33, "b": 7.636, "c": 8.085, "alpha": 72.21, "beta": 80.09, "gamma": 83.79}, "sites": [["C", "2i", 0.0608, 0.235, 0.4958], ["C", "2i", 0.0892, 0.5232, 0.7178], ["C", "2i", 0.0797, 0.5105, 0.1786], ["C", "2i", 0.1051, 0.6643, 0.5557], ["C", "2i", 0.1074, 0.9443, 0.2418], ["C", "2i", 0.235, 0.2685, 0.3878], ["C", "2i", 0.2412, 0.4066, 0.2301], ["C", "2i", 0.2726, 0.7145, 0.4437], ["C", "2i", 0.2747, 0.8541, 0.2884], ["H", "2i", 0.0926, 0.6198, 0.0554], ["H", "2i", 0.0972, 0.0532, 0.1205], ["H", "2i", 0.1723, 0.0271, 0.6953], ["H", "2i", 0.3725, 0.4356, 0.145], ["H", "2i", 0.4012, 0.6431, 0.4822], ["H", "2i", 0.4024, 0.8966, 0.2022], ["H", "2i", 0.4841, 0.1626, 0.3486], ["O", "2i", 0.38, 0.1614, 0.4475], ["N", "2i", 0.0509, 0.0999, 0.652], ["Cl", "2i", 0.2841, 0.3893, 0.7858], ["Cl", "2i", 0.3333, 0.8462, 0.8587]], "relaxed_in": "r²SCAN+rVV10", "starting_structure": "a measured one from the Crystallography Open Database"}, "values": {"r²SCAN_gap_without_the_coupling_eV": 1.99, "r²SCAN_gap_with_the_coupling_eV": 1.99, "valence_top_at": "zone-boundary point k = (0.5, 0, 0.5)", "conduction_bottom_at": "zone-boundary point k = (0.5, 0, 0)", "valence_spin_splitting_meV": 0, "valence_spin_splitting_coefficient_α_eV_Å": 0, "conduction_spin_splitting_meV": 0, "conduction_spin_splitting_coefficient_α_eV_Å": 0}, "ground_state": {"method": "r²SCAN+rVV10", "program": "dft", "energy_above_hull_meV_per_atom": 233, "magnetic_order": "none"}, "notes_on_the_results": {"notes": ["Without the coupling, neither edge is a threefold level that lies clear of the other bands, so no split-off energy is given.", "The remaining notes are on the crystal's structure and ground state.", "In our tests on crystals of molecules, so narrow a gap in r²SCAN+rVV10 was typically 25 to 40% narrower than HSE06's, which may itself be too narrow."]}, "run_times": {"this_property": ["r²SCAN single point, 2 runs (40 atoms): 5 s (24 k-points) and 14 s (100 k-points) on 16 vCPUs (AMD EPYC).", "r²SCAN single point with band energies, 2 runs (40 atoms, 24 k-points): 15 s (bands at 67 k-points) and 18 s (bands at 106 k-points) on 16 vCPUs (AMD EPYC).", "r²SCAN+SOC single point with band energies (40 atoms, 24 k-points, with a search for the band edges over many further k-points): 17 s on 16 vCPUs (AMD EPYC).", "Together these used 18 vCPU-minutes."]}}